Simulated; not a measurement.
{"formula": "Cu6TaNbS8", "space_group": "P-4m2", "property": "Seebeck coefficient against doping and temperature", "of": {"carriers": "electrons"}, "method": {"name": "Boltzmann equation at a constant relaxation time, on r²SCAN's bands with spin–orbit coupling", "program": "The DFT code and BoltzTraP2 26.3.1", "known_error": "In our only tests with gaps over 1 eV in r²SCAN, on three oxides and TiCoSb, whose gaps reach 2.2 eV, it fell short of all 14 measured coefficients, typically by a third."}, "notes": ["BoltzTraP2 interpolated the bands from 92 k-points that symmetry leaves distinct, and misses further points near the edges by about 2 meV.", "Each mass is that of one parabolic band with as many electrons and the same conductivity or Seebeck coefficient.", "The values without an axis are for grains of all orientations side by side.", "While one sign of carrier conducts, the coefficient depends on how the relaxation time changes with energy, and not on its length. The second set of values has scattering in proportion to the density of states, which in doped crystals missed measurements by more, nearly always falling short, and sometimes had the wrong sign.", "Doping only moves the Fermi level in the static crystal's bands, which is crude at 10²¹ per cm³. Phonon drag and polarons are left out, and whether the crystal can be so doped or so heated isn't calculated.", "The remaining notes are on the crystal's structure and ground state.", "r²SCAN puts Cu's and Ag's filled d levels too high, so such a compound's gap is typically 0.6 to 1.1 eV too narrow, and can close."], "caution": "Some of these results are doubtful; see the notes after them.", "structure": {"cell": {"a": 7.763, "c": 5.489}, "sites": [["Cu", "1a", 0, 0, 0], ["Cu", "1b", 0.5, 0.5, 0], ["Cu", "4i", 0.2495, 0.2495, 0.5], ["Ta", "1c", 0.5, 0.5, 0.5], ["Nb", "1d", 0, 0, 0.5], ["S", "4j", 0.243, 0, 0.2569], ["S", "4k", 0.2574, 0.5, 0.2575]], "relaxed_in": "r²SCAN", "starting_structure": "a calculated one from the Materials Project"}, "values": {"net_doping_per_cm3": [1e+18, 1e+19, 1e+20, 1e+21], "seebeck_coefficient_microvolt_per_K": {"300 K": [-575, -379, -203, -79], "600 K": [-689, -491, -298, -120], "900 K": [-735, -537, -340, -147]}, "seebeck_coefficient_with_scattering_by_density_of_states_microvolt_per_K": {"300 K": [-479, -284, -118, -36], "600 K": [-599, -401, -213, -63], "900 K": [-663, -465, -270, -91]}, "seebeck_coefficient_by_axis_microvolt_per_K": {"a": {"300 K": [-580, -384, -207, -78], "600 K": [-691, -493, -298, -120], "900 K": [-735, -537, -340, -147]}, "c": {"300 K": [-566, -370, -197, -80], "600 K": [-686, -489, -296, -121], "900 K": [-735, -536, -339, -148]}}, "conductivity_over_relaxation_time_1e18_per_ohm_m_s": {"300 K": [0.02, 0.2, 1.9, 18], "600 K": [0.018, 0.17, 1.7, 15], "900 K": [0.014, 0.14, 1.4, 12]}, "conductivity_over_relaxation_time_by_axis_1e18_per_ohm_m_s": {"a": {"300 K": [0.019, 0.19, 1.9, 18], "600 K": [0.017, 0.17, 1.7, 15], "900 K": [0.014, 0.14, 1.3, 12]}, "c": {"300 K": [0.021, 0.21, 2.0, 18], "600 K": [0.018, 0.18, 1.8, 15], "900 K": [0.014, 0.14, 1.4, 12]}}, "undoped_seebeck_coefficient_microvolt_per_K": {"900 K": 152}, "undoped_seebeck_coefficient_with_scattering_by_density_of_states_microvolt_per_K": {"900 K": 151}, "undoped_seebeck_coefficient_by_axis_microvolt_per_K": {"a": {"900 K": 150}, "c": {"900 K": 157}}, "undoped_conductivity_over_relaxation_time_1e18_per_ohm_m_s": {"900 K": 0.0001}, "undoped_conductivity_over_relaxation_time_by_axis_1e18_per_ohm_m_s": {"a": {"900 K": 9.9e-05}, "c": {"900 K": 0.0001}}, "undoped_carriers_of_each_sign_per_cm3": {"900 K": 3200000000000000.0}, "fermi_level_above_the_conduction_band_bottom_eV": {"300 K": [-0.1, -0.04, 0.03, 0.16], "600 K": [-0.27, -0.15, -0.03, 0.14], "900 K": [-0.48, -0.3, -0.11, 0.09]}, "conductivity_mass_in_electron_masses": {"300 K": [1.4, 1.4, 1.5, 1.6], "600 K": [1.6, 1.6, 1.6, 1.9], "900 K": [2.0, 2.0, 2.1, 2.4]}, "seebeck_mass_in_electron_masses": {"300 K": [1.9, 1.9, 2.1, 2.7], "600 K": [2.3, 2.3, 2.3, 2.3], "900 K": [2.2, 2.2, 2.2, 2.0]}, "highest_power_factor_over_relaxation_time_1e10_W_per_m_K2_s": {"300 K": 12, "600 K": 24, "900 K": 27}, "doping_at_that_power_factor_per_cm3": {"300 K": 7e+20, "600 K": 6e+20, "900 K": 6e+20}, "seebeck_coefficient_at_that_power_factor_microvolt_per_K": {"300 K": -98, "600 K": -163, "900 K": -185}, "with_a_coefficient_of_at_least_100_microvolt_per_K": {"highest_power_factor_over_relaxation_time_1e10_W_per_m_K2_s": {"300 K": 12}, "doping_at_that_power_factor_per_cm3": {"300 K": 6e+20}, "seebeck_coefficient_at_that_power_factor_microvolt_per_K": {"300 K": -100}}, "gap_of_these_bands_eV": 1.84}, "ground_state": {"method": "r²SCAN", "program": "dft", "energy_above_hull_meV_per_atom": 0, "magnetic_order": "none"}, "notes_on_the_results": {"notes": ["The bands have a gap of 1.84 eV, against a gap of 1.87 eV without spin–orbit coupling.", "Within 0.3 eV of their bottom, the conduction bands have minima at M (one valley), at Z (one valley, 0.05 eV higher) and at M (one valley, 0.12 eV higher). Valleys with a barrier of under 15 meV between them count as one.", "The undoped values hang on the gap, and the coefficient above all on the assumption that electrons and holes have the same relaxation time. At 900 K they hold only for a perfect crystal, since a real one's defects can outnumber so few carriers. At 900 K the coefficient can be tens of μV/K off, since the sums count no state over 18 kT from the Fermi level. At 300 and 600 K the gap is too wide for the sums to give them.", "The highest power factor is sought among the dopings of 10¹⁷ to 10²¹ per cm³ that give the coefficient the carriers' own sign, and leave the Fermi level within 0.5 eV of the gap. At 300 K its coefficient is under 100 μV/K in size, so the carriers' own conduction of heat would leave a poor thermoelectric."]}, "run_times": {"this_property": ["r²SCAN+SOC single point with band energies, 2 runs (16 atoms, 45 k-points): 25 s (bands at 24 k-points) and 96 s (bands at 96 k-points) on 16 vCPUs (AMD EPYC).", "BoltzTraP2, band interpolation and Boltzmann transport (16 atoms, 34 bands, 92 irreducible k-points): 6 s on 4 vCPUs (Intel Xeon).", "BoltzTraP2, band interpolation and search for valleys (16 atoms, 34 bands, 92 irreducible k-points): 2 s on 4 vCPUs (Intel Xeon).", "Together these used 33 vCPU-minutes."]}}